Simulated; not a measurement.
{"series": "The residual resistivity of OsSi (CsCl type) with defects, about 6 for each 100 of all the crystal's sites", "what_changes": "the defect", "about": "These values are gathered from the members' own records, and the series may have further members that aren't given here. A pair of members is compared in the methods that have both. The methods disagree on it if two put it in opposite orders, each by more than any stated margin, and it's otherwise too close to tell if one is within that margin. Signs are counted likewise. A percentage is null where the mean size is within the margin. Agreement between methods doesn't show that they're right.", "quantities": [{"quantity": "the residual resistivity, in µΩ·cm", "methods_and_checks": ["The Kubo–Greenwood formula on plane-wave DFT in VASP, with our own extrapolation from an added scattering rate η to none, in three random supercells of about 200 sites, with their atoms at rest after relaxations by a learned potential and then PBEsol. The cells' scatter leaves a value unsure by several per cent or more, in all the methods alike, so close members' order is unsure. We didn't calculate whether a crystal would hold so much disorder. We compared about 680 of our results with about 3 defects for each 100 sites, in PBEsol, with the dilute limit by another method and program, which they needn't match exactly. In hosts with ample carriers, about 530 defects with no spin gave a median of 0.99 times that limit, with four fifths between 0.78 and 1.22 times, and all between 0.3 and 2.5. Another 70 weak scatterers, whose limit is under 5 µΩ·cm, gave 0.8 to 2.3 times, and 34 that were run with spin 0.2 to 1.9. In semimetals and other hosts with few carriers, 46 gave 0.1 to 3.3 times. That leaves out the cases that we call unresolved and ten whose guests lay in another place, and no larger amount was compared. The functionals share these errors, so their spread is no bound on them. This method narrowly passed its lab check on crystals. r²SCAN (or PBEsol, for three with moments) was off by a factor of 1.32 on average, where our limit for passing is 1.35, against the measured residual resistivities of 21 crystals with 2 to 26% of vacancies or solutes. It gave 0.6 to 1.3 times the measured value, but 3.5 times for one nitride whose perfect crystal is unstable. It put in the right order all ten pairs that differ only in amount, and whose measured values differ by over 20%. None had interstitials or exchanged atoms, and none was of NiAl, TiN, Ru, Mo, Rh or Ir."], "members": [{"member": "Os on sites of Si", "note": "Its moments began parallel, and its electrons' spins never flip. Unaligned moments or spin–orbit coupling could raise the value. r²SCAN tends to overestimate metals' moments. Spin–orbit coupling, which these values lack, raised the resistivity of a lone defect of their sort by 91% in our other runs.", "PBEsol": 155.0, "r²SCAN": 168.0, "LDA": 153.0}, {"member": "Si on sites of Os", "note": "Spin–orbit coupling, which these values lack, raised the resistivity of a lone defect of their sort by 135% in our other runs. In the relaxation up to 19 of a cell's atoms on sites moved by over 0.6 Å, so many of its defects may have changed their form, and the name says only how they began.", "r²SCAN": 71.1, "PBEsol": 63.3, "LDA": 61.5}, {"member": "vacancies on sites of Os", "note": "Spin–orbit coupling, which these values lack, raised the resistivity of a lone defect of their sort by 115% in our other runs.", "r²SCAN": 42.4, "PBEsol": 35.4, "LDA": 33.5}, {"member": "vacancies on sites of Si", "note": "Spin–orbit coupling, which these values lack, raised the resistivity of a lone defect of their sort by 136% in our other runs.", "r²SCAN": 30.6, "PBEsol": 26.5, "LDA": 26.1}], "agreement": {"margin": 2.0, "all methods": {"on_each_member's_sign": {"agree": 4, "disagree": 0}, "on_each_pair's_order": {"agree": 6, "disagree": 0}}, "r²SCAN against PBEsol": {"on_each_member's_sign": {"agree": 4, "disagree": 0}, "on_each_pair's_order": {"agree": 6, "disagree": 0}, "mean_difference": 7.97, "mean_absolute_difference_as_percent_of_the_mean_size": 11.4, "mean_absolute_difference_in_changes_between_members_as_percent_of_their_mean_size": 6.7}, "LDA against PBEsol": {"on_each_member's_sign": {"agree": 4, "disagree": 0}, "on_each_pair's_order": {"agree": 6, "disagree": 0}, "mean_difference": -1.52, "mean_absolute_difference_as_percent_of_the_mean_size": 2.2, "mean_absolute_difference_in_changes_between_members_as_percent_of_their_mean_size": 1.2}}}]}